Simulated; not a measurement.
{"formula": "Ba2RhF8", "space_group": "C2/m", "property": "electronic permittivity and Born charges", "method": {"name": "HSE06 perturbation theory, with the ions held, on the structure from r²SCAN, in its magnetic order", "program": "dft", "known_error": "In our tests of HSE06 on 15 magnetic insulators, beside four in which it gave no value or didn't finish, the electronic permittivity was typically 6% from the measured one, and no crystal's mean error was much over 10%, except in two compounds of Eu, whose values were 20 and 51% too high, but no tested crystal had a moment on a 4d or 5d metal."}, "notes": ["The indices and the reflectance, at normal incidence, hold well below the gap and above the vibrations, and the polarisability is by Clausius and Mossotti's relation. A single permittivity is a mean over directions, and the single index and the reflectance follow from the mean electronic permittivity. The principal indices are listed lowest first, and the birefringence is their spread.", "Tensors have x along a and y in the plane of a and b, and a Born tensor is that of the atom at its site's listed position, with a row for each direction of the field. An element's sites are numbered in the structure's order.", "The structure's stability wasn't tested in HSE06.", "The remaining notes are on the crystal's structure and ground state.", "r²SCAN can choose the wrong magnetic order, or give one to a crystal that really has none."], "caution": "Some of these results are doubtful; see the notes after them.", "structure": {"cell": {"a": 10.653, "b": 7.985, "c": 4.927, "beta": 109.97}, "sites": [["Ba", "4i", 0.3349, 0, 0.639], ["Rh", "2a", 0, 0, 0], ["F", "4i", 0.1084, 0, 0.7682], ["F", "4i", 0.4103, 0, 0.1931], ["F", "8j", 0.1172, 0.1687, 0.2414]], "relaxed_in": "r²SCAN", "starting_structure": "a calculated one from the Alexandria database"}, "values": {"electronic_permittivity": 2.34, "refractive_index": 1.53, "principal_refractive_indices": [1.49, 1.54, 1.558], "birefringence": 0.068, "reflectance_below_the_gap": 0.044, "electronic_polarisability_Å3_per_formula_unit": 14.5, "electronic_permittivity_tensor": [[2.42, 0, -0.01], [0, 2.22, 0], [-0.01, 0, 2.38]], "born_charges_e": [{"site": "Ba", "mean": 2.74, "tensor": [[2.97, 0, 0.1], [0, 2.37, 0], [-0.02, 0, 2.88]]}, {"site": "Rh", "mean": 3.55, "tensor": [[3.78, 0, -0.26], [0, 3.17, 0], [-0.04, 0, 3.68]]}, {"site": "F1", "mean": -1.03, "tensor": [[-1.76, 0, 0.76], [0, -0.42, 0], [0.81, 0, -0.91]]}, {"site": "F2", "mean": -1.29, "tensor": [[-1.48, 0, 0.12], [0, -0.75, 0], [0.2, 0, -1.65]]}, {"site": "F3", "mean": -1.09, "tensor": [[-0.81, -0.38, -0.43], [-0.41, -1.39, -0.55], [-0.48, -0.52, -1.08]]}]}, "ground_state": {"method": "r²SCAN", "program": "dft", "energy_above_hull_meV_per_atom": 52, "magnetic_order": "antiferromagnetic"}, "notes_on_the_results": {"notes": ["Where the gap without exact exchange is narrow or closed, as it is here, HSE06's electronic permittivity can be far off.", "The remaining notes are on the crystal's structure and ground state.", "Without a U, the gap in r²SCAN of a compound with moments on an open d shell can be several times too narrow.", "The ground state leaves out spin–orbit coupling, which is strong on Rh, and can change or remove the moments, and with them the order and any gap."]}, "run_times": {"this_property": ["HSE06 single point (22 atoms, 30 k-points, spin-polarised): 43 s on 16 vCPUs (AMD EPYC).", "HSE06 DFPT permittivity and Born charges with their ground state, with its SCF unconverged (22 atoms, 30 k-points, spin-polarised): 67 s on 32 vCPUs (AMD EPYC).", "HSE06 DFPT permittivity and Born charges with their ground state (22 atoms, 30 k-points, spin-polarised): 58 min on 32 vCPUs (AMD EPYC).", "Together these used 32 vCPU-hours."]}}